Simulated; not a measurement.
{"formula": "Cu3SeS2", "space_group": "Cmcm", "property": "Bader charges", "method": {"name": "r²SCAN, with Bader's analysis of the density", "program": "our DFT code", "known_error": "In our tests on over 100 crystals, our DFT code's and VASP's mean charges of an element differed by 0.01 e in the median, and by about 0.3 e at most, in perchlorates, where our DFT code's match a calculation with all the electrons."}, "notes": ["Sites are numbered by element in the order of the structure's list, and are given only where an element's atoms differ by 0.05 e or more.", "A Bader charge is not an oxidation state: in a salt it's usually smaller, and in an alloy it also counts how the atoms share the space.", "Our own script averages the atoms' charges, and gives any maximum of the density on a bond between two like atoms of a non-metal or metalloid to those atoms.", "Electrons between the atoms, as in an electride, count as an atom's unless the density has a maximum there."], "structure": {"cell": {"a": 3.843, "b": 6.766, "c": 16.58}, "sites": [["Cu", "4c", 0, 0.1086, 0.25], ["Cu", "8f", 0, 0.1595, 0.6014], ["Se", "4c", 0, 0.7791, 0.25], ["S", "8f", 0, 0.4935, 0.5638]], "relaxed_in": "r²SCAN", "starting_structure": "a calculated one from the Open Quantum Materials Database"}, "values": {"mean_charges_e": {"Cu": 0.5, "Se": -0.64, "S": -0.44}, "charges_of_unlike_sites_e": {"Cu1": 0.4, "Cu2": 0.56}, "mean_basin_volumes_Å3": {"Cu": 14.1, "Se": 23.1, "S": 21.2}}, "ground_state": {"method": "r²SCAN", "program": "our DFT code", "energy_above_hull_meV_per_atom": 68, "magnetic_order": "none"}, "run_times": {"this_property": ["Our DFT code, r²SCAN single point with Bader charges (12 atoms, 507 k-points): 12 s on 16 vCPUs (AMD EPYC)."]}}